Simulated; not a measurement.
{"title": "CCl₄ breaking its C–Cl bond, on bare tetragonal SrTiO₃(001), SrO-ended", "sort": "an etchant's dissociation", "process": "chemical etching, by neutral molecules or atoms in a vacuum, with no ions, light or solvent", "equation": "the surface + CCl₄(g) → CCl₃ (on 2 Sr) + Cl (on 1 O and 2 Sr)", "notation": "A star marks an atom that is bound to the rest of the solid, a dot a dangling bond, and (g) one molecule or atom in the gas.", "surface": "bare tetragonal SrTiO₃(001), SrO-ended.", "molecules": ["CCl₄, carbon tetrachloride"], "series": [{"series": "A molecule breaks one of its bonds on a bare surface (the surface: bare tetragonal SrTiO₃(001), SrO-ended)", "what_changes": "the etchant", "here": "CCl₄"}, {"series": "A molecule breaks one of its bonds on a bare surface (the etchant: CCl₄)", "what_changes": "the surface and its site", "here": "bare tetragonal SrTiO₃(001), SrO-ended"}], "method": {"slab": "The slab was cut from the bulk crystal, with 5 planes, of which the lowest 2 are held. Its back is bare and relaxed. For this record DFT relaxed all but the 40 held atoms of the slab's 96 (Sr₂₄Ti₁₆O₅₆), in a periodic cell of 11.00 by 11.00 Å at 90° (1.21 nm²) that is 25 Å high.", "dft": "Plane-wave PAW DFT, with a cutoff of 540 eV (around which the plane waves fade out), a 2×2 mesh of k-points shifted from Γ by 0.5 and 0.5 of a step, Gaussian smearing of 0.01 eV and a dipole correction. Each gas is one molecule in a box, at the same cutoff. Structures were converged on r²SCAN+rVV10's own forces, to 0.03 eV/Å unless a doubt says otherwise, by our optimiser, in which a learned potential only chooses the next point. Each energy is then a single point with a search for lower electronic states, magnetic ones included. The values in HSE06-D3(BJ), rev-vdW-DF2, RPBE and ωB97M-V are such single points on r²SCAN+rVV10's structures, and not those methods' own minima or saddles. RPBE has no dispersion term, so can put a state that dispersion binds, as it does a large adsorbed molecule, far too high.", "search": "Paths were searched with the potential PET-MAD (PET-MAD-S 1.6, learned from r²SCAN without spin), with D3(BJ) added. From 1 choice of reacting atoms it relaxed 94 poses with the bonds half made, tried to climb from 0 of them to saddles, and drove the bonds from 10 other starts, and found 10 paths, repeats included. One of the lowest paths was then tried in DFT. Each saddle has a negative curvature in DFT, and was followed down on both sides. A lower path, or another reaction altogether, may exist. Any barrier between the gas and the path's start wasn't searched for in DFT. Beside those counts, a second search from 20 new starts, with another learned potential, offered DFT no further path. The lowest product was sought from poses of the whole gas, and then by 597 relaxations in another learned potential, with the fragments set down at random sites or as in like cases' products. DFT relaxed 3 of the forms that those searches gave. The times that are listed leave out those searches' runs on the potentials. ", "zero_point_terms": "They are harmonic, from the vibrations of 11 atoms at and around the reacting bonds, with all the others held. ", "warnings": "The optimiser's points go through the program's interface for dynamics, which can warn of a trajectory's energy whenever the search jumps to an unrelated structure. A real change of electronic state at a given structure shows against its single point, and is then listed as a doubt."}, "known_errors": ["This sort of step hasn't been checked against measurements. Where 17 saddles from the same search were set against experiments, mostly for small molecules on silicon and metals, r²SCAN+rVV10's energy from the gas was off by 0.38 eV on average (70% of their mean size), and too low in 16.", "In a random 44 steps with a whole barrier, a harder search from another seed moved that by a mean 0.04 eV (3%), and lowered no highest saddle by over 0.05 eV, but in two it found only a barrier 0.3 or 0.5 eV (5 or 48%) higher. Of eight with a partial or stray path, it lowered one by 1.05 eV (75% of those barriers' mean). Of 11 with no barrier, it gave a saddle in one. ", "Energies are electronic ones, extrapolated to no smearing, with no zero-point, thermal or entropy terms and no spin–orbit coupling. They hold for this slab and coverage, and the slab's size wasn't varied for this case.", "The usual search tries only some starts, at nearby pairs of sites, so for a dissociation it can miss a much easier route, such as an attack from another side or by a farther atom."], "doubts": ["This slab is the plain cut of the crystal's low-temperature form, and leaves out any reconstruction of the real face.", "Some of these results are doubtful; see the notes after them."], "reacting_bonds": {"mechanism_searched": "One C–Cl bond parts. The halves were drawn towards open atoms of the surface, but are free to end anywhere, or to part further.", "site_and_mechanism": "with Cl drawn to Sr and C to O", "bonds_to_break": ["Cl98–C97"], "pairs_that_the_search_drew_together": ["Sr81–Cl98", "O89–C97"]}, "outcome": "One saddle was found on the path. On the way other bonds change, and later change back (in intermediate 1, Sr81–Cl101 and Sr82–Cl98 formed). The lowest product found with no other bond of the gas parted is CCl₃ (on 1 O and 4 Sr) + Cl (on 2 Sr). ", "values": [{"quantity": "barrier", "definition": "The energy of the saddle less that of the path's start.", "eV": {"r²SCAN+rVV10": 0.92, "HSE06-D3(BJ)": 0.9, "rev-vdW-DF2": 0.97, "RPBE": 0.88, "ωB97M-V": 0.83}}, {"quantity": "saddle's energy from the gas", "definition": "The energy of the saddle less that of the reactants apart. It's negative where the saddle lies below the gas's level.", "eV": {"r²SCAN+rVV10": 0.18, "HSE06-D3(BJ)": 0.08, "rev-vdW-DF2": 0.31, "RPBE": 0.9, "ωB97M-V": 0.32}}, {"quantity": "reverse barrier", "definition": "The energy of the saddle less that of the path's end.", "eV": {"r²SCAN+rVV10": 0.25, "HSE06-D3(BJ)": 0.29, "rev-vdW-DF2": 0.24, "RPBE": 0.28, "ωB97M-V": 0.31}}, {"quantity": "adsorption energy", "definition": "The energy of the path's start less that of the reactants apart. It's negative where the gas binds, before it reacts. Only places near the reacting sites were searched.", "eV": {"r²SCAN+rVV10": -0.74, "HSE06-D3(BJ)": -0.82, "rev-vdW-DF2": -0.66, "RPBE": 0.02, "ωB97M-V": -0.51}}, {"quantity": "reaction energy", "definition": "The energy of the path's end less that of the reactants apart. It's negative where the step releases energy. The product is the minimum in which this path ends, and may not be the lowest.", "eV": {"r²SCAN+rVV10": -0.07, "HSE06-D3(BJ)": -0.21, "rev-vdW-DF2": 0.07, "RPBE": 0.63, "ωB97M-V": 0.01}}, {"quantity": "reaction energy to the lowest product found", "definition": "The energy of the same bond's splitting, to the lowest product of a separate search over sites and conformers, which a learned potential proposed and DFT relaxed. No path to that product is given. This case's series take this value. In it C97 is bonded to O89, Cl99, Cl101 and Cl100; Cl98 is bonded to Sr87 and Sr81. The lowest product also has Ti57–O89 parted, which its energy includes.", "eV": {"r²SCAN+rVV10": -4.16, "HSE06-D3(BJ)": -4.36, "rev-vdW-DF2": -3.85, "RPBE": -3.35, "ωB97M-V": -4.04}, "agreement": "The slab's 4 methods with dispersion agree on the sign, and span 0.51 eV, or 12% of r²SCAN+rVV10's value. RPBE, without dispersion, has the same sign as r²SCAN+rVV10."}], "notes": ["Where two minima follow each other on the path, the saddle between them wasn't located. They can differ in conformation or in bonding."], "states": {"about": "All of these are r²SCAN+rVV10's, unless a key names another method. An atom's number is its place in the cell, and a bonded neighbour is any atom within about 1.3 times the sum of the covalent radii, which at a saddle can be a mere contact. Energies count from the surface before the step, with any arriving gas far away. An imaginary wavenumber is from DFT's curvature along a direction that the optimiser's model gave, so its size is a lower limit. A slab's gap and edges are those of the whole thin slab at its k-points, surface states and underside included, so they aren't the material's own. Those points omit Γ, so they can overstate even the slab's gap, and serve only to compare states. Where a molecule has no bound empty level, its LUMO is a state of its box. The dipole is the whole cell's, and is positive where its positive end is on top.", "in_order": [{"state": "the surface before the step", "is": "a minimum", "bonded_neighbours_Å": {"Sr81": "8 O at 2.56 to 2.76", "O89": "Ti57 1.92, Sr83 2.75, Sr86 2.76, Sr85 2.76, Sr81 2.76"}, "bader_charges_e": {"Sr81": 1.61, "O89": -1.39}, "gap_eV": {"r²SCAN+rVV10": 2.74, "HSE06-D3(BJ)": 3.88}, "band_edges_from_the_vacuum_eV": {"r²SCAN+rVV10": {"highest_filled": -4.13, "lowest_empty": -1.4}, "HSE06-D3(BJ)": {"highest_filled": -4.77, "lowest_empty": -0.89}}, "dipole_e_Å": 0.0}, {"state": "the arriving gas", "is": "a molecule of CCl₄", "lengths_Å": {"Cl98–C97": 1.77}, "bonded_neighbours_Å": {"C97": "Cl99 1.77, Cl100 1.77, Cl101 1.77, Cl98 1.77", "Cl98": "C97 1.77"}, "bader_charges_e": {"C97": 0.54, "Cl98": -0.13}, "homo_lumo_gap_eV": {"r²SCAN+rVV10": 5.31, "HSE06-D3(BJ)": 6.55}}, {"state": "the path's start", "is": "a minimum", "energy_eV": -0.74, "lengths_Å": {"Cl98–C97": 1.85, "Sr81–Cl98": 3.08, "O89–C97": 3.75}, "bonded_neighbours_Å": {"Sr81": "8 O at 2.54 to 2.96, Cl98 3.08", "O89": "Ti57 1.89, Sr85 2.68, Sr83 2.69, Sr81 2.84, Sr86 2.84", "C97": "Cl99 1.77, Cl101 1.78, Cl100 1.78, Cl98 1.85", "Cl98": "C97 1.85, Sr86 3.08, Sr81 3.08"}, "bader_charges_e": {"Sr81": 1.61, "O89": -1.35, "C97": 0.46, "Cl98": -0.14, "sum over the atoms from the gas": -0.22}, "gap_eV": {"r²SCAN+rVV10": 2.16, "HSE06-D3(BJ)": 3.25}, "dipole_e_Å": -0.3, "other_bonds_since_the_reactants": "Sr86–Cl98 formed"}, {"state": "the saddle", "is": "a saddle", "energy_eV": 0.18, "lengths_Å": {"Cl98–C97": 2.89, "Sr81–Cl98": 3.09, "O89–C97": 2.94}, "imaginary_wavenumber_per_cm": 56, "bonded_neighbours_Å": {"Sr81": "O69 2.53, O93 2.61, O66 2.61, O74 2.71, O77 2.72, O91 2.77, O89 2.92, Cl98 3.09, Cl101 3.21", "O89": "Ti57 1.83, Sr83 2.59, Sr85 2.62, Sr86 2.70, Sr81 2.92", "C97": "Cl99 1.80, Cl100 1.90, Cl101 1.92, Sr86 3.15", "Cl98": "O94 1.71, Sr86 2.93, Sr81 3.09"}, "bader_charges_e": {"Sr81": 1.62, "O89": -1.28, "C97": 0.18, "Cl98": 0.02, "sum over the atoms from the gas": -0.82}, "gap_eV": {"r²SCAN+rVV10": 2.44, "HSE06-D3(BJ)": 3.39}, "dipole_e_Å": -1.2, "other_bonds_since_the_reactants": "Sr81–Cl101, Sr83–Cl100, Sr86–C97, Sr86–Cl98 and O94–Cl98 formed, and Ti62–O94 and Sr86–O94 parted"}, {"state": "intermediate 1", "is": "a minimum", "energy_eV": 0.14, "lengths_Å": {"Cl98–C97": 3.12, "Sr81–Cl98": 3.26, "O89–C97": 2.86}, "other_bonds_since_the_reactants": "Sr81–Cl101, Sr82–Cl98, Sr83–Cl100, Sr86–C97, Sr86–Cl98 and O94–Cl98 formed, and Ti62–O94 and Sr86–O94 parted"}, {"state": "the path's end", "is": "a minimum", "energy_eV": -0.07, "lengths_Å": {"Cl98–C97": 3.76, "Sr81–Cl98": 3.11, "O89–C97": 3.35}, "bonded_neighbours_Å": {"Sr81": "O69 2.52, O66 2.56, O93 2.61, O74 2.66, O77 2.70, O89 2.76, O91 2.77, Cl98 3.11", "O89": "Ti57 1.85, Sr85 2.56, Sr83 2.71, Sr81 2.76, Sr86 3.00", "C97": "Cl101 1.82, Cl100 1.87, Cl99 1.89, Sr86 2.78, Sr83 3.21", "Cl98": "O94 1.70, Sr86 3.05, Sr81 3.11"}, "bader_charges_e": {"Sr81": 1.62, "O89": -1.31, "C97": 0.13, "Cl98": 0.02, "sum over the atoms from the gas": -0.84}, "gap_eV": {"r²SCAN+rVV10": 2.46, "HSE06-D3(BJ)": 3.5}, "dipole_e_Å": -1.08, "other_bonds_since_the_reactants": "Sr83–C97, Sr83–Cl100, Sr86–C97, Sr86–Cl98, Sr86–Cl99 and O94–Cl98 formed, and Ti62–O94 and Sr86–O94 parted"}]}, "structures": {"about": "Positions in Å of the reacting groups and the atoms that hold them, with the vacuum along +z. The minima and saddles are r²SCAN+rVV10's. The slab is periodic in its plane, so two bonded atoms may be printed a cell apart.", "the path's start": "Ti57 11.00 0.01 11.93; Sr81 13.77 0.06 13.66; Sr83 8.25 0.01 13.66; Sr85 10.98 2.75 13.65; Sr86 10.93 -2.77 13.67; O89 10.93 0.07 13.82; O94 13.89 -2.88 13.88; C97 12.09 -1.11 17.18; Cl98 12.99 -1.99 15.82; Cl99 12.62 -1.66 18.77; Cl100 10.34 -1.44 16.99; Cl101 12.40 0.64 17.01", "the saddle": "Ti57 11.00 0.01 11.93; Sr81 13.76 0.15 13.75; Sr83 8.25 0.05 13.72; Sr85 10.97 2.71 13.73; Sr86 10.75 -2.60 13.85; O89 10.83 0.10 13.75; O94 14.19 -3.11 14.14; C97 11.05 -0.91 16.50; Cl98 13.24 -2.43 15.38; Cl99 11.35 -1.58 18.14; Cl100 9.27 -0.25 16.59; Cl101 12.10 0.70 16.45", "the path's end": "Ti57 11.01 0.01 11.97; Sr81 13.75 0.14 13.69; Sr83 8.29 0.01 13.79; Sr85 10.97 2.78 13.67; Sr86 10.77 -2.77 13.82; O89 10.99 0.22 13.81; O94 14.09 -3.04 14.21; C97 9.60 -1.76 16.13; Cl98 13.26 -2.33 15.52; Cl99 9.56 -3.59 16.60; Cl100 7.90 -1.12 16.60; Cl101 10.74 -1.00 17.32"}, "notes_on_the_results": {"doubts": ["At the saddle none of the step's own bonds is clearly forming or breaking: each is either well beyond a bond's length or little changed by the unstable mode, in which Cl100 moves most. So it's either a very loose saddle or that of another motion on the way, such as a group's turning. Values that rest on it are this path's, and a better path may lie lower."]}, "run_times": ["search for the step's paths with the learned potential PET-MAD and D3(BJ) (101 atoms): 3,470 s on 16 vCPUs (AMD EPYC).", "starts for a second search with the learned potential PET-MAD and D3(BJ) (101 atoms): 715 s on 8 vCPUs (AMD EPYC).", "searches for saddles and their ends with a learned potential, and not DFT (101 atoms): 307 s on one shared H100.", "r²SCAN+rVV10 relaxation, with the learned potential PET-MAD choosing the steps, 9 runs (96 to 101 atoms): 78 to 1,880 s each on 16 vCPUs (AMD EPYC, AMD EPYC 9755, Intel Xeon, Intel Xeon 6975P-C).", "r²SCAN+rVV10 single point, with a search for lower electronic states, 16 runs (96 to 101 atoms): 233 to 1,767 s each on 16 vCPUs (AMD EPYC, AMD EPYC 9755, Intel Xeon, Intel Xeon 6975P-C, Intel Xeon Platinum 8488C).", "r²SCAN+rVV10 relaxation of a molecule in the DFT code, with the learned potential PET-MAD choosing the steps (5 atoms): 26 s on 8 vCPUs (AMD EPYC).", "r²SCAN+rVV10 single point of a molecule in the DFT code, with a search for lower electronic states (5 atoms): 29 s on 8 vCPUs (AMD EPYC).", "r²SCAN+rVV10 search for saddles and their ends in the DFT code, with the learned potential PET-MAD choosing the steps, 2 runs (101 atoms): 1,823 to 14,900 s each on 16 vCPUs (AMD EPYC, Intel Xeon).", "rev-vdW-DF2 single point, with a search for lower electronic states, 2 runs (96 to 101 atoms): 92 to 245 s each on 16 vCPUs (AMD EPYC, Intel Xeon Platinum 8488C).", "RPBE single point, with a search for lower electronic states, 2 runs (96 to 101 atoms): 101 to 166 s each on 16 vCPUs (AMD EPYC, Intel Xeon 6975P-C).", "HSE06-D3(BJ) single point, with a search for lower electronic states (101 atoms): 29 s on one H100.", "ωB97M-V single point, with a search for lower electronic states, 2 runs (96 to 101 atoms): 79 to 85 s each on one H100.", "rev-vdW-DF2 single point of a molecule in the DFT code, with a search for lower electronic states (5 atoms): 22 s on 8 vCPUs (AMD EPYC).", "RPBE single point of a molecule in the DFT code, with a search for lower electronic states (5 atoms): 11 s on 8 vCPUs (AMD EPYC).", "HSE06-D3(BJ) single point of a molecule in the DFT code, with a search for lower electronic states (5 atoms): 22 s on 8 vCPUs (AMD EPYC).", "HSE06-D3(BJ) single point, with a search for lower electronic states (96 atoms): 1,663 s on 16 vCPUs (Intel Xeon).", "rev-vdW-DF2 single points on 3 structures in the DFT code, with a search for lower electronic states, 2 runs (101 atoms): 560 to 787 s each on 16 vCPUs (Intel Xeon).", "RPBE single points on 3 structures in the DFT code, with a search for lower electronic states, 2 runs (101 atoms): 402 to 1,164 s each on 16 vCPUs (Intel Xeon).", "HSE06-D3(BJ) single points on 3 structures in the DFT code, with a search for lower electronic states, 2 runs (101 atoms): 91 to 114 s each on one H100.", "r²SCAN+rVV10 force constants by finite differences in the DFT code, 7 runs (96 to 101 atoms): 994 to 9,954 s each on 16 vCPUs (AMD EPYC, Intel Xeon).", "r²SCAN+rVV10 force constants by finite differences in the DFT code (5 atoms): 99 s on 8 vCPUs (AMD EPYC).", "r²SCAN+rVV10 search for a saddle and its ends in the DFT code, with the learned potential PET-MAD choosing the steps (101 atoms): 397 s on 16 vCPUs (AMD EPYC).", "r²SCAN+rVV10 chain of points between two minima in the DFT code, with the learned potential PET-MAD choosing the steps (101 atoms): 2,305 s on 16 vCPUs (Intel Xeon).", "ωB97M-V single point of a molecule in the DFT code, with a search for lower electronic states (5 atoms): 49 s on 8 vCPUs (Intel Xeon).", "a run of the DFT code that needed more memory (96 atoms): 5,111 s on 16 vCPUs (Intel Xeon).", "ωB97M-V single points on 3 structures in the DFT code, with a search for lower electronic states (101 atoms): 232 s on one H100."]}